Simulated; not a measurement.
{"formula": "K2S2O7", "space_group": "C2/c", "property": "elastic stiffness", "method": {"name": "r²SCAN, from the stresses under strains of about 1% with the atoms relaxed, at 0 K", "program": "dft", "known_error": "In our tests of r²SCAN on semiconductors and insulators without moments, the bulk modulus was typically 6% from the measured one (167 crystals), and the shear modulus 4%, mostly too high (57)."}, "notes": ["The constants are the independent ones, in Voigt's notation, with x along a and y in the plane of a and b.", "The first three moduli are a polycrystal's, as Hill's means of Reuss's and Voigt's bounds, and they give the sound speeds and the Debye temperature. The hydrostatic bulk modulus is a single crystal's, in the limit of zero pressure. The minimum conductivity is Cahill's estimate of what vibrations alone would carry in the same solid fully disordered, at high temperature, and isn't the crystal's.", "An elastically stable crystal can still have unstable vibrations.", "The remaining notes are on the crystal's structure and ground state.", "The gap in r²SCAN is typically 20 to 30% too narrow, by our tests."], "structure": {"cell": {"a": 12.313, "b": 7.302, "c": 7.287, "beta": 93.51}, "sites": [["K", "8f", 0.1469, 0.1479, 0.3567], ["S", "8f", 0.1026, 0.3188, 0.8608], ["O", "4e", 0, 0.5757, 0.25], ["O", "8f", 0.0568, 0.2108, 0.0045], ["O", "8f", 0.1525, 0.2056, 0.725], ["O", "8f", 0.1681, 0.473, 0.9238]], "relaxed_in": "r²SCAN", "starting_structure": "a calculated one from the Materials Project"}, "values": {"bulk_modulus_GPa": 26.9, "shear_modulus_GPa": 12.7, "young_modulus_GPa": 32.9, "poisson_ratio": 0.3, "elastically_stable": true, "elastic_constants_GPa": {"C11": 51.6, "C12": 15.2, "C13": 13.2, "C22": 56.0, "C23": 16.0, "C33": 57.7, "C44": 11.7, "C55": 11.4, "C66": 9.0, "C15": -8.1, "C25": -6.6, "C35": 0.0, "C46": -4.7}, "density_g_per_cm3": 2.58, "hydrostatic_bulk_modulus_GPa": 25.7, "bulk_modulus_bounds_GPa": [25.7, 28.2], "shear_modulus_bounds_GPa": [10.9, 14.5], "universal_anisotropy_index": 1.7, "bulk_over_shear_modulus": 2.12, "young_moduli_along_x_y_z_GPa": [41.8, 46.6, 50.5], "linear_compressibilities_along_x_y_z_per_TPa": [16.0, 12.8, 10.1], "longitudinal_sound_speed_km_per_s": 4.12, "transverse_sound_speed_km_per_s": 2.22, "mean_sound_speed_km_per_s": 2.48, "debye_temperature_K": 300, "minimum_lattice_thermal_conductivity_W_per_m_K": 0.79}, "measured": ["Measured: density 2.512 g/cm³ (298 K)."], "ground_state": {"method": "r²SCAN", "program": "dft", "energy_above_hull_meV_per_atom": 0, "magnetic_order": "none"}, "run_times": {"this_property": ["r²SCAN relaxation in a fixed cell for the elastic constants, 9 runs (22 atoms, 60 k-points): from 14 s (6 steps) to 28 s (8 steps) on 16 vCPUs, summing to 3.1 min."]}}